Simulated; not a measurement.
{"formula": "BaY3F11", "space_group": "Pmma", "property": "effective masses", "method": {"name": "r²SCAN without spin–orbit coupling or phonons, as the bare bands' conductivity masses, averaged over each edge's carriers at 300 K", "program": "The DFT code and BoltzTraP2 26.3.1", "known_error": "We have no test on bands as narrow as its holes', whose masses depend strongly on the functional, and whose real carriers often hop as small polarons, while in our tests the electrons' masses of 12 semiconductors were 8% off HSE06's."}, "notes": ["A carrier's mass is the harmonic mean over directions.", "The distance to the next band is the least at one k-point, among the states within 0.1 eV of the edge.", "Values are capped at 50 mₑ. A heavier mass is only rough, and the interpolation's noise can make it far too light.", "Coordinates of k are in the reciprocal axes of the conventional cell.", "The remaining notes are on the crystal's structure and ground state.", "The gap of a halide in r²SCAN is typically 25 to 35% too narrow, by our tests."], "values": {"electron_mass_mₑ": 0.69, "electron_masses_by_direction_mₑ": {"along b": 0.63, "along a": 0.67, "along c": 0.77}, "electron_density_of_states_mass_mₑ": 0.67, "effective_density_of_conduction_states_at_300_K_per_cm3": 1.4e+19, "conduction_bottom_at": "Γ", "distance_to_the_next_conduction_band_eV": 0.31, "hole_mass_mₑ": 8.2, "hole_masses_by_direction_mₑ": {"along b": 2.8, "along a": "over 50", "along c": "over 50"}, "hole_density_of_states_mass_mₑ": 17, "effective_density_of_valence_states_at_300_K_per_cm3": 1.8e+21, "valence_top_at": "near k = (0.06, 0.26, 0.08)", "distance_to_the_next_valence_band_eV": 0.0}, "structure": {"cell": {"a": 8.695, "b": 4.372, "c": 16.075}, "sites": [["Ba", "2e", 0.25, 0, 0.4852], ["Y", "2a", 0, 0, 0], ["Y", "4i", 0.0006, 0, 0.27], ["F", "2b", 0, 0.5, 0], ["F", "2e", 0.25, 0, 0.2895], ["F", "2e", 0.25, 0, 0.7336], ["F", "2e", 0.25, 0, 0.989], ["F", "2f", 0.25, 0.5, 0.4217], ["F", "4i", 0.0217, 0, 0.1348], ["F", "4i", 0.0247, 0, 0.596], ["F", "4j", 0.0069, 0.5, 0.7351]], "relaxed_in": "r²SCAN", "starting_structure": "a calculated one from the Alexandria database"}, "ground_state": {"method": "r²SCAN", "program": "dft", "energy_above_hull_meV_per_atom": 150, "magnetic_order": "none"}, "notes_on_the_results": {"notes": ["Holes, whose edge lies at a point near k = (0.06, 0.26, 0.08): 2.76 mₑ along b, 340 along a and over 100000 along c, with a harmonic mean of 8.22. Their density-of-states mass, with all bands and valleys, is 17.5 mₑ. At the edge's own wavevector, the next band lies 0.01 eV lower. Among the states within 0.1 eV of the edge, that vertical distance falls to zero.", "The remaining notes are on the crystal's structure and ground state.", "Another structure of this formula, one from the Materials Project in space group P-1, lies 102 meV per atom below the crystal."]}, "run_times": {"this_property": ["r²SCAN single point with band energies, 6 runs (30 atoms, 16 k-points): from 10 s (bands at 9 k-points) to 54 s (bands at 320 k-points) on 16 vCPUs (AMD EPYC), summing to 3.0 min.", "r²SCAN single point with band energies (30 atoms, 16 k-points, bands at 1 k-point): 18 s on 4 vCPUs (AMD EPYC).", "BoltzTraP2, band interpolation and Boltzmann transport (30 atoms, 6 bands, 306 irreducible k-points): 6 s on 4 vCPUs (AMD EPYC).", "Together these used 49 vCPU-minutes."]}}